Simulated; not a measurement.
{"formula": "MgHfIrGa", "space_group": "F-43m", "property": "Bader charges", "method": {"name": "r²SCAN, with Bader's analysis of the density", "program": "our DFT code", "known_error": "In our tests on over 100 crystals, our DFT code's and VASP's mean charges of an element differed by 0.01 e in the median, and by about 0.3 e at most, in perchlorates, where our DFT code's match a calculation with all the electrons."}, "notes": ["A Bader charge is not an oxidation state: in a salt it's usually smaller, and in an alloy it also counts how the atoms share the space.", "Our own script averages the atoms' charges, and gives any maximum of the density on a bond between two like atoms of a non-metal or metalloid to those atoms.", "Electrons between the atoms, as in an electride, count as an atom's unless the density has a maximum there.", "The values leave out spin–orbit coupling."], "structure": {"cell": {"a": 6.439}, "sites": [["Mg", "4a", 0, 0, 0], ["Hf", "4b", 0.5, 0.5, 0.5], ["Ir", "4c", 0.25, 0.25, 0.25], ["Ga", "4d", 0.75, 0.75, 0.75]], "relaxed_in": "r²SCAN", "starting_structure": "a calculated one from the Open Quantum Materials Database"}, "values": {"mean_charges_e": {"Mg": 1.61, "Hf": 1.53, "Ir": -2.44, "Ga": -0.7}, "mean_basin_volumes_Å3": {"Mg": 5.2, "Hf": 13.8, "Ir": 28.5, "Ga": 19.2}}, "ground_state": {"method": "r²SCAN", "program": "our DFT code", "energy_above_hull_meV_per_atom": 108, "magnetic_order": "none"}, "run_times": {"this_property": ["Our DFT code, r²SCAN single point with Bader charges (4 atoms, 15×15×15 k-mesh): 26 s on 4 vCPUs (Intel Xeon)."]}}